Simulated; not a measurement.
{"property": "binding energies and charge levels of a defect pair", "host": "bixbyite In₂O₃", "formula": "In2O3", "space_group": "Ia-3", "defect": "Ge on a site of In next to W on a site of In", "symbol": "Ge_In–W_In", "method": "The defects' values and the gaps are calculated by DFT, and not measured. The main ones are the hybrid HSE06's, with PBE0's and r²SCAN's beside them where those were obtained. The program is the DFT code, a plane-wave PAW code, at 420 eV, with one mean-value k-point in each supercell. In every functional the cell is held at r²SCAN's lattice, and the host's sites and the distances between them are r²SCAN's. At each charge r²SCAN relaxed many starts in the small cell (sites, bonds made or broken, spins and random moves), and the best of those in the main cell. HSE06 then relaxed the best few at the charges that might be stable, with further starts where a carrier might settle on one atom. PBE0, whose gap is wider, relaxed HSE06's lowest states again. Charged cells have Kumagai and Oba's correction (Phys. Rev. B 89, 195205), by our own code, with the static permittivity. Band edges are the perfect crystal's in the same functional, a hybrid's from a coarse mesh plus r²SCAN's change to a fine one, and they aren't shifted to the measured gap. As a check of the size, r²SCAN's lowest structures were relaxed again in the large cell. There is no spin–orbit coupling, dispersion term or vibrational energy. Each run's spin is collinear and fixed. Open shells with no net spin were tried only on dangling bonds in a covalent crystal, or where some moments had turned over by themselves. Holes on separate anions were mostly tried only with parallel spins, so their net spin is undecided.", "known_error": "Against 60 measured levels of pairs, most of them in Si and none a deep one in an oxide, this method's HSE06 missed by 0.09 eV on average and by at most 0.42, so close levels or spins may be in the wrong order, and 14 of the 60 came out metastable or at or beyond a band's edge. Against 18 measured binding energies HSE06 missed by 0.21 eV on average and by at most 0.74, nearly always binding too strongly. Other functionals' values weren't checked against measurements. Levels in wide-gap oxides and nitrides are probably less sure, since they move with the share of exact exchange. The large cell moved about 95% of r²SCAN's levels and bindings by 0.09 eV or less, though it tends to move a layered host's further. Searching 61 defects again, with three times the random moves, found a lower state in HSE06 for 5 of them, by 0.2 to 0.5 eV, and at 7 of 183 stable charges.", "definitions": "The two parts are nearest neighbours of their kinds of site, and an interstitial lies beside its partner or on an atom beside it. A binding energy is the separate parts' energy less the pair's, so it's positive where they attract. At a fixed charge the parts share it in the cheapest way that their counted states allow, which may leave a hole (h⁺) or an electron (e⁻) to the crystal. At a given Fermi level each has its own stable charge, and electrons come and go at that level. A neutral defect is the lowest of its neutral state and its charged ones with their carriers given to the crystal, at the band's edge or self-trapped. Each charge has the lowest sites, shape and spin that were found for it, so a level may join states on unlike sites. Levels are thermodynamic. Stable charges, structures and unlabelled values are HSE06's. A level at or just beyond an edge is of a localised state, and may lie inside the real gap, above all where HSE06's is too narrow. Another functional's values are for the same charges, from its own valence band, and may lie outside its own gap. They're left out where no such state was obtained in it, or its lowest isn't counted. A state isn't counted if a carrier has over 30% of its weight spread on the far half of the atoms, so shallow, hydrogen-like levels are missing, and such a donor or acceptor shows as charged across the gap. Nor is one in which the host breaks down at an extreme charge, by joining its anions with more holes than the parts bring or by further atoms leaving their sites, though most that have a milder charge's shape do count, as do most pairs with v_O at +2. Such states weren't searched in full. A state's energy is its cell's less the perfect cell's, with its electrons exchanged at the valence band's top and no reservoir for its atoms. Its nearest atoms are in Å from its middle. An atom's moment is the spin in its share of the cell, which can be a neighbour's dangling bond's. A small v is a vacancy.", "band_gap_eV": {"HSE06": 2.6, "PBE0": 3.3, "r2SCAN": 1.66}, "binding_energies": {"at_fixed_charge": [{"reaction": "Ge_In(+1) + W_In(+3) → Ge_In–W_In(+4)", "binding_eV": {"HSE06": -0.72, "PBE0": -0.72, "r2SCAN": -0.77, "r2SCAN_in_the_large_cell": -0.78}}, {"reaction": "Ge_In(+1) + W_In(+3) + 2 e⁻ → Ge_In–W_In(+2)", "binding_eV": {"HSE06": -0.47}}], "by_fermi_level_in_HSE06": [{"fermi_level": "the host's own trapped hole's", "reaction": "Ge_In(+1) + W_In(+3) → Ge_In–W_In(+4)", "binding_eV": {"HSE06": -0.72}}, {"fermi_level": "mid-gap", "reaction": "Ge_In(+1) + W_In(+3) → Ge_In–W_In(+4)", "binding_eV": {"HSE06": -0.72}}, {"fermi_level": "the conduction band's bottom", "reaction": "Ge_In(+1) + W_In(+3) + 2 e⁻ → Ge_In–W_In(+2)", "binding_eV": {"HSE06": -0.47}}], "between_neutral_defects_in_HSE06": {"binding_eV": {"HSE06": -0.47}, "with_their_carriers_in_the_crystal": ["Ge_In–W_In(+2)", "Ge_In(+1)", "W_In(+3)"]}, "further_apart_in_r2SCAN": {"charge": 4, "about": "Some pairings beyond nearest neighbours, on the nearest pair's kinds of site, each relaxed once at its spin, with no search. A negative energy means that it's bound more strongly.", "pairings": [{"sites_apart_Å": 5.08, "energy_above_the_nearest_pair_eV": {"r2SCAN": 0.25}}, {"sites_apart_Å": 5.08, "energy_above_the_nearest_pair_eV": {"r2SCAN": 0.46}}, {"sites_apart_Å": 5.13, "energy_above_the_nearest_pair_eV": {"r2SCAN": 0.26}}, {"sites_apart_Å": 5.13, "energy_above_the_nearest_pair_eV": {"r2SCAN": 0.28}}]}}, "stable_charges_in_HSE06": [4, 2], "charge_transition_levels": [{"transition": "(+4/+2)", "above_valence_band_eV": {"HSE06": 2.48, "PBE0": 2.86}, "below_conduction_band_in_HSE06_eV": 0.12}], "parts_alone": {"Ge_In": {"stable_charges_in_HSE06": [1], "charge_transition_levels": []}, "W_In": {"stable_charges_in_HSE06": [3], "charge_transition_levels": [], "levels_at_or_just_beyond_an_edge_in_HSE06": [{"transition": "(+3/+2)", "above_valence_band_eV": {"HSE06": 2.62, "PBE0": 3.0, "r2SCAN": 1.94}, "below_conduction_band_in_HSE06_eV": -0.01, "below_conduction_band_in_PBE0_eV": 0.31}]}}, "states": [{"method": "HSE06", "charge": 4, "stable_for_fermi_levels_eV": [0.0, 2.48], "net_spin_μB": 0, "structure": "One Ge lies on a 6-fold site of In, with 5 O at 1.80 to 2.01 Å. One W lies on a 6-fold site of In, with 6 O at 1.83 to 2.17 Å. Those two atoms are 3.52 Å apart.", "energy_eV": {"HSE06": -3487.509}, "of_which_Kumagai_Oba_correction_eV": 2.069, "nearest_atoms": ["Ge -0.10 -1.18 1.30", "W 0.10 1.18 -1.30", "O 1.27 -1.94 2.19", "O -1.34 0.71 -0.29", "O -0.72 2.55 -2.21", "O -0.81 0.15 2.37", "O 1.11 2.47 -0.42", "O -0.83 -2.10 -0.14", "O 1.49 0.52 -2.39", "O 1.05 -0.13 0.15", "O -1.31 -2.41 2.36", "O -0.98 -0.03 -2.68"], "next_state_found": {"method": "HSE06", "higher_by_eV": {"HSE06": 0.06}, "net_spin_μB": 0, "structure": "One Ge lies on a 6-fold site of In, with 5 O at 1.83 to 1.96 Å. One W lies on a 6-fold site of In, with 6 O at 1.82 to 2.11 Å. Those two atoms are 4.16 Å apart."}}, {"method": "HSE06", "charge": 2, "stable_for_fermi_levels_eV": [2.48, 2.6], "net_spin_μB": 0, "structure": "One Ge lies 0.30 Å from a 6-fold site of In, with 4 O at 1.92 to 2.42 Å. One W lies on a 6-fold site of In, with 6 O at 1.79 to 2.19 Å. Those two atoms are 3.71 Å apart.", "energy_eV": {"HSE06": -3482.551}, "of_which_Kumagai_Oba_correction_eV": 0.533, "nearest_atoms": ["Ge -1.25 -0.08 -1.37", "W 1.25 0.08 1.37", "O 0.85 -1.20 0.19", "O 2.72 0.80 0.48", "O 2.57 -0.76 2.48", "O -2.44 1.22 -2.12", "O -2.07 -1.40 -2.53", "O 0.29 1.47 0.40", "O 0.54 1.16 2.86", "O -2.39 -0.97 0.19", "O -0.03 -1.29 2.49", "O 0.34 1.12 -2.74"]}], "search": {"charges_tried": [0, 1, 2, 3, 4, 5], "r2SCAN_relaxations_in_the_small_cell": 366, "r2SCAN_relaxations_in_the_main_cell": 30, "HSE06_relaxations": 5}, "host_crystal": {"lattice": "relaxed in r²SCAN", "primitive_cell_Å": ["5.0785 5.0785 5.0785", "5.0785 -5.0785 -5.0785", "-5.0785 5.0785 -5.0785"], "atoms_Å": ["In 0.0000 0.0000 0.0000", "In 0.0000 5.0785 0.0000", "In 0.0000 0.0000 -5.0785", "In 5.0785 0.0000 0.0000", "In -2.1945 5.0785 -2.5393", "In 7.2731 0.0000 -2.5393", "In 2.1945 0.0000 -2.5393", "In 2.8840 5.0785 -2.5393", "In 2.5393 2.8840 0.0000", "In 2.5393 2.1945 -5.0785", "In 7.6178 2.1945 0.0000", "In -2.5393 2.8840 -5.0785", "In 0.0000 2.5393 -7.2731", "In 5.0785 2.5393 2.1945", "In 5.0785 2.5393 -2.8840", "In 0.0000 2.5393 -2.1945", "O 0.9685 1.4232 -3.7361", "O 4.1100 3.6553 -1.3424", "O -0.9685 3.6553 -3.7361", "O 6.0471 1.4232 -1.3424", "O 0.9685 8.7339 -1.3424", "O 4.1100 -3.6553 -3.7361", "O -0.9685 6.5017 -1.3424", "O 6.0471 -1.4232 -3.7361", "O 1.3424 6.0471 -3.6553", "O 3.7361 -0.9685 -1.4232", "O 1.3424 4.1100 -1.4232", "O 3.7361 0.9685 -3.6553", "O 3.7361 6.0471 3.6553", "O 1.3424 -0.9685 -8.7339", "O 3.7361 4.1100 1.4232", "O 1.3424 0.9685 -6.5017", "O 1.4232 6.4210 0.9685", "O 3.6553 -1.3424 -6.0471", "O 3.6553 6.4210 -0.9685", "O 1.4232 -1.3424 -4.1100", "O 3.6553 3.7361 -4.1100", "O 1.4232 1.3424 -0.9685", "O 1.4232 3.7361 -6.0471", "O 3.6553 1.3424 0.9685"], "static_permittivity_in_r2SCAN_xx_yy_zz": [10.5, 10.5, 10.5], "supercells": {"small": {"atoms": 80, "nearest_image_Å": 10.2}, "main": {"atoms": 160, "nearest_image_Å": 14.4, "matrix": [[-1, 1, 0], [-1, -1, -2], [-1, -2, -1]], "k_point": [-0.02, 0.52, -0.25]}, "large": {"atoms": 320, "nearest_image_Å": 17.6}}}, "notes_on_the_results": {"notes_with_values_in_HSE06_unless_they_name_another_method": ["In HSE06 the host traps a hole by itself, 0.11 eV from the band's edge, so a further one that a defect holds no more than 0.05 eV deeper isn't counted."]}, "run_times": ["search of many r²SCAN relaxations, four at a time, in the small cell, 11 runs (80 atoms): 515 to 3,166 s each on 16 vCPUs (AMD EPYC).", "r²SCAN relaxation, in the main cell, 35 runs: 64 to 445 s each on 8 vCPUs (AMD EPYC, Intel Xeon).", "HSE06 band edges, in the primitive cell (40 atoms): 15 s on 32 vCPUs (AMD EPYC).", "r²SCAN band edges, in the primitive cell, 2 runs (40 atoms): 7 to 12 s each on 32 vCPUs (AMD EPYC).", "HSE06 relaxation, in the main cell, 6 runs: 6 to 19 s each on one H100.", "r²SCAN relaxation, in the large cell: 54 s on 32 vCPUs (AMD EPYC).", "r²SCAN relaxation, in the large cell, 2 runs: 7 to 12 s each on one H100.", "PBE0 relaxation, in the main cell, 3 runs: 7 s each on one H100.", "PBE0 band edges, in the primitive cell (40 atoms): 12 s on 32 vCPUs (AMD EPYC)."]}